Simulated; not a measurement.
{"formula": "MnRhTaO6", "space_group": "P4_2nm", "property": "magnetic ordering temperature, exchange couplings and magnons", "method": {"name": "r²SCAN+U (U = 1.7 eV on Mn) fit to collinear orders' energies, with a classical Monte Carlo", "program": "The DFT code and UppASD 6.0.2", "known_error": "On oxides and fluorides with a U it was mostly too low, and came within a quarter of the measured ordering temperature for 7 of 9 in our first test but only 1 of 11 in a second, where it gave 0.1 to 2 times the measured one, and it was far too high for a ferromagnetic iodide."}, "notes": ["These values belong to the calculated collinear order, which may well not be the real one, and another order would have others.", "The couplings are from the energies of collinear orders, with the relaxed crystal held. 14 runs were made, in cells of up to 36 atoms. The k-meshes have 50 to 100 points.", "The model leaves out anisotropy, which can hold a collinear order against a small gain.", "The Curie–Weiss temperature is much rougher than an ordering temperature, and can have the wrong sign where couplings compete.", "A coupling's neighbours are the number of such pairs that an atom of its first site has, on average.", "With the same couplings, quantum spins S would have mean-field and Curie–Weiss temperatures (S + 1)/S times as large as these classical ones.", "With a U the couplings and magnons may still be too strong. Classical spins order too low, which can hide that in the temperature.", "The values leave out spin–orbit coupling.", "The remaining notes are on the crystal's structure and ground state.", "In our tests on oxides, the gap in r²SCAN with a U missed measured ones by 0.5 eV on average, and was about as often too wide as too narrow.", "r²SCAN+U can choose the wrong magnetic order, or give one to a crystal that really has none."], "caution": "Some of these results are doubtful; see the notes after them.", "structure": {"cell": {"a": 4.61, "c": 8.92}, "sites": [["Mn", "2a", 0, 0, 0], ["Rh", "2a", 0, 0, 0.3366], ["Ta", "2a", 0, 0, 0.6613], ["O", "4c", 0.1928, 0.1928, 0.1602], ["O", "4c", 0.1896, 0.1896, 0.8365], ["O", "4c", 0.2099, 0.2099, 0.5064]], "relaxed_in": "r²SCAN+U (U = 1.7 eV on Mn)", "starting_structure": "a calculated one from the Alexandria database"}, "values": {"neel_temperature_K": null, "mean_field_temperature_K": null, "curie_weiss_temperature_K": -43, "model_keeps_the_order": false, "magnon_bandwidth_meV": null, "mean_spins_with_what_they_induce_μB": {"Mn": 3.0}, "chief_couplings": [{"pair": "Mn–Mn", "distance_Å": 4.61, "neighbours": 4, "spins": "half opposed", "J_meV": -0.77}, {"pair": "Mn–Mn", "distance_Å": 5.52, "neighbours": 4, "spins": "half opposed", "J_meV": -0.26}, {"pair": "Mn–Mn", "distance_Å": 5.52, "neighbours": 4, "spins": "half opposed", "J_meV": -0.23}, {"pair": "Mn–Mn", "distance_Å": 6.52, "neighbours": 2, "spins": "opposed", "J_meV": -3.04}]}, "ground_state": {"method": "r²SCAN+U", "program": "dft", "energy_above_hull_meV_per_atom": 22, "magnetic_order": "antiferromagnetic"}, "notes_on_the_results": {"notes": ["They are fitted to E = −Σ J e·e over pairs of unit vectors, so a positive J favours parallel spins. There are 5 couplings, out to 8.9 Å, which take in those of longer bonds. Of the couplings, 1 is too small to tell from none, and taken as none. The fit has no separate term for 3 bonds within that reach, the shortest at 6.52 Å, so their couplings are either missing or taken in by others. The fit misses the energies by 0.01 meV per spin, where those energies span 8.6 meV per spin.", "All of one atom's couplings add up to: Mn +6.08 meV. In such a sum each counts as positive where it favours this order. In the model, parallel spins lie 8.6 meV per spin above this order, with the structure held.", "Cooled in UppASD, the model ends in a spiral or canted state, 0.12 meV per spin below this order. That gain is 3.8% of the cooled state's energy. In that state the Mn–Mn pairs at 4.61 Å that are parallel in this order have a mean cosine of −0.14, and the Mn–Mn pairs at 4.61 Å that are opposed in this order have a mean cosine of −0.12.", "In a classical Monte Carlo (UppASD) the cooled state orders at 4.1 K, against 24 K in mean field. Since that state isn't the collinear order that was calculated, neither of its temperatures is given as a value. In one direction its order has next to no stiffness, since its layers or chains are hardly coupled or since couplings cancel, and a lone layer or chain of such spins never quite orders. So the Monte Carlo's figure is only an estimate: the temperature at which the order spreads across the finite sample that was simulated, or across one of its layers. Whether and where the real crystal orders would depend on its anisotropy and on quantum fluctuations, which are left out."]}, "run_times": {"this_property": ["r²SCAN+U single point, 12 runs (36 atoms, spin-polarised): from 26 s to 92 s (both of those: 60 k-points) on 16 vCPUs (Intel Xeon), summing to 9.2 min.", "r²SCAN+U single point, 2 runs (18 atoms, 100 k-points, spin-polarised): 54 to 71 s each on 4 vCPUs (Intel Xeon).", "UppASD, classical Heisenberg Monte Carlo temperature scan with the model's ground state (4 spins and 28 couplings per cell, supercells of some thousands of spins): 34 s on 16 vCPUs (AMD EPYC).", "Together these used 2.8 vCPU-hours."]}}